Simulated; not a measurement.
{"formula": "Ca5Bi3F", "space_group": "I4/mcm", "property": "point defect", "of": {"defect": "interstitial Bi"}, "method": {"name": "r²SCAN+rVV10 supercell at one k-point, searched from several starting structures in PBEsol, corrected for its size, and set against HSE06's band edges", "program": "VASP 6.6.1, with our DFT code for the band edges and the permittivity, and pydefect 0.10.1 for the correction"}, "notes": ["Charges from −1 to −3 were calculated, in a supercell of 72 atoms whose images lie 12.2 Å apart. There, at one mean-value k-point, away from Γ, VASP relaxed eleven defect structures with PBEsol, and then, with r²SCAN+rVV10, the best at each charge that the defect held. A relaxation stops, often at its first step in the second functional, once it is predicted to gain under 4 meV more in the first or 8 meV in the second, and that gain is counted. One that runs out of steps may have up to 50 meV left. The size correction (after Kumagai and Oba) uses a static permittivity of 18 to 25 by axis, from our DFT code's perturbation theory with r²SCAN. That functional gives this crystal a direct gap of only 0.48 eV, so the permittivity is a rough one, from a coarse k-mesh that avoids the points of high symmetry.", "F₂ is taken as no richer than at 1000 K and 1 bar, and all else is at 0 K.", "Only its likeliest places were calculated, so a lower one may have been missed. Only the nearest neighbours are listed, so longer bonds may be left out.", "The remaining notes are on the crystal's structure and ground state.", "Without spin–orbit coupling, the gap in r²SCAN+rVV10 of a compound of Pb, Bi or Po can be far wider than the real one, as it is in PbTe and Bi₂Te₃.", "With spin–orbit coupling a gap in r²SCAN+rVV10 is usually too narrow, so it needn't be nearer the real one than the gap without."], "caution": "Some of these results are doubtful; see the notes after them.", "structure": {"cell": {"a": 8.601, "c": 13.937}, "sites": [["Ca", "4c", 0, 0, 0], ["Ca", "16l", 0.1466, 0.6466, 0.1421], ["Bi", "4a", 0, 0, 0.25], ["Bi", "8h", 0.3429, 0.8429, 0], ["F", "4b", 0, 0.5, 0.25]], "relaxed_in": "r²SCAN+rVV10", "starting_structure": "a guess, made by putting other elements into another crystal's structure, and relaxing or resizing it with learned potentials"}, "values": {"host_band_gap_eV": 0.42, "stable_charges": [0, -1], "further_charges_may_be_stable": true, "transition_levels": [{"charges": "0/-1", "above_valence_band_eV": 0.01, "below_conduction_band_eV": 0.42, "kind": "shallow acceptor"}], "formation_energy_with_fermi_level_at_valence_band_top_eV": {"0": 1.95, "-1": 1.96}, "formation_energy_with_fermi_level_in_mid_gap_eV": 1.74, "growth_for_these_energies": {"favours_the_defect": "most", "chemical_potentials_from_elements_at_0_K_eV": {"Bi": -0.33}, "in_equilibrium_with": ["solid Ca₅Bi₄ from our own calculations", "solid Ca₂BiF₂ from Alexandria"]}, "opposite_growth": {"chemical_potentials_from_elements_at_0_K_eV": {"Bi": -1.96}, "in_equilibrium_with": ["solid CaF₂ from the Materials Project", "solid Ca₅Bi₃ from the Materials Project"], "adds_to_formation_energy_eV": 1.62}}, "ground_state": {"method": "r²SCAN+rVV10", "program": "our DFT code", "energy_above_hull_meV_per_atom": 0, "magnetic_order": "none"}, "notes_on_the_results": {"notes": ["Aligned by the mean electrostatic potential, HSE06's valence-band top lies 0.10 eV below r²SCAN+rVV10's, and its conduction-band bottom 0.09 eV below r²SCAN+rVV10's, whose gap is 0.41 eV with the supercell's settings. Spin–orbit coupling is left out, and may narrow that gap by up to about 1 eV. Unless it is said below, a deep level stays put while those edges move, so its depth changes by that edge's shift.", "The level (0/−1) is shallow: no supercell had that charge, and a hydrogen-like model with a calculated band mass of 0.29 free-electron masses binds it by under 0.01 eV.", "At a charge of −1, it has 1 Bi at 2.83 Å, 4 Ca at 2.97 to 3.10 Å and 1 F at 3.37 Å, and one Bi atom has moved 1.2 Å away from it.", "From its element at 0 K, whatever else that would form, it costs 0.33 eV less.", "No run was made at a charge of 0, so a deeper state there isn't ruled out. No run was made at a positive charge, since the search stops where PBEsol shows no level of the defect's own for more holes, so such a state isn't ruled out."], "on_the_method": {"known_error": "This sort of defect wasn't checked systematically, but donors' levels deeper than 0.1 eV were 0.4 eV from measured ones on average, and anion vacancies' 0.6 eV; formation energies were 0.5 eV off for Schottky and Frenkel pairs, nearly all in halides, and a like calculation of neutral oxygen vacancies was 0.8 eV off."}}, "run_times": {"this_property": ["Our DFT code, r²SCAN single point, 2 runs (18 atoms): 12 s (16 k-points) and 19 s (75 k-points) on 4 vCPUs (AMD EPYC).", "Our DFT code, r²SCAN single point with band energies (18 atoms, 75 k-points, bands at 49 k-points): 19 s on 16 vCPUs (AMD EPYC).", "Our DFT code, r²SCAN single point with band energies (18 atoms, 75 k-points, bands at 3 k-points): 18 s on 4 vCPUs (AMD EPYC).", "Our DFT code, HSE06 single point with band energies (18 atoms, 32 k-points, bands at 1 k-point): 2.6 min on 16 vCPUs (AMD EPYC).", "Our DFT code, r²SCAN single point with band energies (18 atoms, 75 k-points, bands at 4 k-points): 16 s on 4 vCPUs (AMD EPYC).", "Our DFT code, r²SCAN DFPT permittivity and Born charges with their ground state (18 atoms, 16 k-points): 2.9 min on 16 vCPUs (AMD EPYC).", "Our DFT code, r²SCAN DFPT Γ-point phonons with their ground state (18 atoms, 16 k-points): 18 min on 16 vCPUs (AMD EPYC).", "pydefect, finite-size charge corrections, 13 runs: 2 to 3 s each on 4 vCPUs (AMD EPYC), summing to 30 s.", "Its runs, timed or not, include those on the perfect crystal, and any on an element, but not those behind its hull of competing phases."]}}